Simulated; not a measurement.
{"formula": "Ti6CoSe2", "space_group": "P-62m", "property": "orbital make-up of the electronic states", "method": {"name": "r²SCAN, with Löwdin's projections of the states", "program": "our DFT code", "known_error": "In our tests on 61 crystals, our DFT code and VASP agreed within 0.05 eV on a centre and 1 point on a share nine times in ten, but another choice of orbitals often changes a share by 10 to 60% of itself, and typically moves a centre by 0.1 eV, or by 0.3 for an early metal's d and 0.7 for a metal's p."}, "notes": ["Our DFT code projects the states on free atoms' orbitals, made orthogonal by Löwdin's method, and our own script averages over energy, so counts and shares are approximate.", "A shell's centre is the mean energy of the middle 80% of its filled states, over all its element's atoms, and its marks are the means around their 10% and 90% points. Its count includes its share of the bonds, so a formally empty shell has one too.", "Energies are from the Fermi level, and states are counted down to −12 eV, or −17 for Ti 3d and Se 4p. A shell may have gaps between its marks, so its centre is a mean and needn't be a level. Weight in a distant band can pull a mark far out, and the centre too.", "Densities of states are of both spins, and are converged to about 5%, except beside narrow peaks and in dips. Those at the Fermi level are averaged over about 0.1 eV, so beside a steep edge they take in its tail.", "The rest of the states lies in shells that aren't named, such as most elements' outer s, or in no orbital, as between the atoms. Most metals' empty p shells aren't projected on, so their neighbours' counts and shares take in part of that weight.", "These states are calculated without spin–orbit coupling, which would split Se 4p."], "values": {"filled_shells": {"Ti 3d": {"electrons_per_atom": 3.0, "centre_eV": -1.65, "lower_mark_eV": -5.0, "upper_mark_eV": -0.3}, "Co 3d": {"electrons_per_atom": 7.8, "centre_eV": -2.31, "lower_mark_eV": -2.9, "upper_mark_eV": -0.8}, "Se 4p": {"electrons_per_atom": 4.5, "centre_eV": -5.91, "lower_mark_eV": -7.2, "upper_mark_eV": -3.7}}, "states_at_the_fermi_level_per_eV_per_atom": 0.62, "mean_states_per_eV_per_atom_in_ranges_from_the_fermi_level": {"−1.5 to 0 eV": 0.99, "−0.3 to 0 eV": 0.78, "0 to 0.3 eV": 0.55, "0 to 1.5 eV": 0.98}, "shares_at_the_fermi_level_percent": {"Ti 3d": 83, "Co 3d": 9, "Se 4p": 1, "the rest": 7}, "states_at_the_fermi_level_per_eV_per_atom_of_its_element": {"Ti 3d": 0.77, "Co 3d": 0.52, "Se 4p": 0.028}}, "structure": {"cell": {"a": 6.917, "c": 3.346}, "sites": [["Ti", "3f", 0.4124, 0, 0], ["Ti", "3g", 0.7536, 0, 0.5], ["Co", "1a", 0, 0, 0], ["Se", "2d", "1/3", "2/3", 0.5]], "relaxed_in": "r²SCAN", "starting_structure": "a calculated one from the Open Quantum Materials Database"}, "ground_state": {"method": "r²SCAN", "program": "our DFT code", "energy_above_hull_meV_per_atom": 8, "magnetic_order": "none"}, "notes_on_the_results": {"notes": ["Within 1.5 eV of the Fermi level the density of states, per eV and atom and averaged over about 0.1 eV, is highest (1.71) at +1.30 eV. Within 1.5 eV of the Fermi level it is lowest (0.49) at +0.30 eV."]}, "run_times": {"this_property": ["Our DFT code, r²SCAN single point with density of states (9 atoms, 396 k-points, 2,420-point k-mesh for the density of states): 74 s on 4 vCPUs (AMD EPYC)."]}}